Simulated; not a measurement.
{"formula": "Sm2Co17H3", "space_group": "R-3m", "property": "plasma frequency and Fermi velocity", "method": {"name": "r²SCAN", "program": "Our DFT code and BoltzTraP2 26.3.1", "known_error": "In our tests on 28 metals, its plasma frequencies missed the measured ones by 13% in the median and were mostly too high, most of all in the magnets Fe and FeSn, at 1.7 and 2.6 times the measured."}, "notes": ["BoltzTraP2 interpolated the bands from 672 irreducible k-points. The sums over the Fermi surface are at 300 K, without spin–orbit coupling. The plasma frequency is Drude's, unscreened. All electrons are taken to have one mean free path λ, which isn't calculated. Correlations that make electrons heavier are left out.", "These are the figures of the magnetic order that is given, and can change much with that order.", "The remaining notes are on the crystal's structure and ground state.", "Sm is calculated as trivalent, with its 4f electrons held in the core, so their moment and levels are left out. Its PAW file is pslibrary's, regenerated with an added f projector that was set by agreement with VASP.", "r²SCAN can give a metal moments that are too large, or that the real one lacks, and can choose the wrong order.", "r²SCAN puts the magnetic metals Cr, Fe and Co too low in energy beside many of their compounds, so this crystal's energy above the hull may be too high."], "values": {"plasma_frequency_eV": 2.87, "rms_fermi_velocity_1e5_m_per_s": 2.19, "resistivity_times_mean_free_path_1e-16_ohm_m2": 20.3, "lowest_plasma_frequency_eV": 2.75, "highest_plasma_frequency_eV": 3.09, "resistivity_times_mean_free_path_along_best_axis_1e-16_ohm_m2": 18.1, "resistivity_times_mean_free_path_along_worst_axis_1e-16_ohm_m2": 21.6, "spin_polarisation_of_current_percent": 79}, "structure": {"cell": {"a": 8.381, "c": 12.085}, "sites": [["Sm", "6c", 0, 0, 0.3462], ["Co", "6c", 0, 0, 0.0952], ["Co", "9d", 0.5, 0, 0.5], ["Co", "18f", 0.2805, 0, 0], ["Co", "18h", 0.1629, 0.8371, 0.1819], ["H", "9e", 0.5, 0, 0]], "relaxed_in": "r²SCAN", "starting_structure": "a calculated one from the Materials Project"}, "ground_state": {"method": "r²SCAN", "program": "our DFT code", "energy_above_hull_meV_per_atom": 92, "magnetic_order_without_4f_moments": "ferromagnetic"}, "notes_on_the_results": {"notes": ["The plasma frequency is 2.75 eV in the ab plane and 3.09 along c, with a root mean square of 2.87.", "The resistivity times λ is 21.6 × 10⁻¹⁶ Ω m² in the ab plane and 18.1 along c, with a harmonic mean of 20.3.", "The mean plasma frequency is 2.72 eV for the majority spin and 0.92 eV for the minority spin, which add in squares. In these sums the two spins have 0.14 and 0.59 states per eV and atom, with root-mean-square velocities of 4.78 and 0.78 × 10⁵ m/s. With one relaxation time, the current's spin polarisation is 79%, in favour of the majority spin."]}, "run_times": {"this_property": ["Our DFT code, r²SCAN single point with band energies, 13 runs (22 atoms, 400 k-points, spin-polarised): from 48 s (bands at 50 k-points) to 95 s (bands at 224 k-points) on 16 vCPUs (AMD EPYC), summing to 16 min.", "BoltzTraP2, band interpolation and Boltzmann transport, 4 runs (22 atoms): from 6 s (24 bands, 50 irreducible k-points) to 12 s (25 bands, 672 irreducible k-points) on 4 vCPUs (Intel Xeon), summing to 33 s.", "Together these used 4.3 vCPU-hours."]}}